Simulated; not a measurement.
{"title": "Sc dissolved in TiAl₃", "series": ["Guests in TiAl₃, on the Al site", "Guests in TiAl₃, on the Ti site", "Sc in intermetallic compounds, on a host atom's site"], "method": "Plane-wave PAW DFT in our DFT code, in a neutral periodic cell of the ideal crystal, of fixed size, at 0 K, with no zero-point energy or spin–orbit coupling. The learned potential PET-MAD-S 1.6 proposed starting structures, and gives none of the values. r²SCAN relaxed them with quicker settings: a 2×2×2 k-mesh, a smearing of 0.2 eV, coarser grids, larger cores for a host's late metals, and plane waves that fade out around 390 eV. r²SCAN's energies are single points at those structures, on a 6×6×5 mesh (interpolated from a coarser one) with that cutoff at 390 eV and a search for lower electronic and magnetic states, and are extrapolated from a smearing of 0.1 eV to none. PBEsol, RPBE and optB86b-vdW gave single points on the coarse mesh, with spin only where r²SCAN has moments and with those structures stretched to each one's own lattice, and take r²SCAN's correction for the mesh.", "definitions": "A solution energy is that of putting one guest atom in the crystal, and is positive where that costs energy. The guest comes from hexagonal close-packed Sc. A removed host atom goes to a reservoir at either of two limits. Each is where the host meets that pure element (hexagonal close-packed Ti; face-centred cubic Al) or, if that comes first, where the other element's vacancies cost nothing. Each method has its own limits, which are named as in r²SCAN. These are outer bounds, which ignore antisites, the host's other compounds and any that the guest would form. A relaxation volume is by how much the defect would swell the crystal at a fixed shape (which the bulk modulus also assumes), from the cell's pressure. The strain energy is roughly what that swelling would take off the solution energy, and hasn't been taken off. A route's highest saddle includes the making of any vacancy, and so is its activation energy in equilibrium, along its easiest direction. Routes and sites that aren't listed aren't compared, and may be lower.", "known_errors": "These solution energies haven't been checked against measurements. In compounds, activation energies were on average 51% off the measured ones, and 9 of 10 were too high. That misses our mark for the values. In tests, a final mesh 1.6 times as dense moved 9 solution energies by 0.03 eV on average (0.9% of their size, and 0.06 eV at most). Cells of twice the size moved 15 solution energies by 0.05 eV on average (1.4% of their size, and 0.19 eV at most). VASP in our DFT code's place moved 9 solution energies by 0.01 eV on average (0.3% of their size, and 0.03 eV at most).", "doubts": ["Some of these results are doubtful; see the notes after them."], "host": {"name": "TiAl₃", "structure": "TiAl₃ type", "space_group": "I4/mmm (139)", "r²SCAN lattice constants, Å": [3.825, 3.825, 8.56], "r²SCAN bulk modulus, GPa": 115, "supercell": "108 sites, at least 11.48 Å from their images", "formation energy, eV per atom": {"r²SCAN": -0.44, "PBEsol": -0.4, "RPBE": -0.39, "optB86b-vdW": -0.4}, "r²SCAN mean Bader charges, e": {"Ti": 0.9, "Al": -0.3}, "r²SCAN chemical potentials, in eV from the pure elements'": {"Ti-rich": {"Ti": 0.0, "Al": -0.58}, "Al-rich": {"Ti": -1.74, "Al": 0.0}}}, "sites": {"on the Ti site": {"solution energy, eV": {"against pure Ti": {"r²SCAN": 0.37, "PBEsol": 0.27, "RPBE": 0.31, "optB86b-vdW": 0.23}, "Ti-rich": {"r²SCAN": 0.37, "PBEsol": 0.27, "RPBE": 0.31, "optB86b-vdW": 0.23}, "Al-rich": {"r²SCAN": -1.37, "PBEsol": -1.35, "RPBE": -1.25, "optB86b-vdW": -1.38}}, "agreement": "r²SCAN, PBEsol, RPBE and optB86b-vdW put its value against pure Ti from 0.23 to 0.37 eV, a spread of 38% of r²SCAN's value.", "in r²SCAN": {"guest's nearest atoms' distances, Å": {"Al": [2.76, 2.76, 2.76, 2.76, 2.91, 2.91, 2.91, 2.91, 2.91, 2.91, 2.91, 2.91]}, "guest's Bader charge, e": 1.24, "guest's Bader volume, Å³": 11.2, "guest's moment, μB": 0.0, "relaxation volume, Å³": 7.1, "those distances in the perfect crystal, Å": {"Al": [2.71, 2.71, 2.71, 2.71, 2.87, 2.87, 2.87, 2.87, 2.87, 2.87, 2.87, 2.87]}, "guest's distance from the site, Å": 0.0, "largest move of a host atom, Å": 0.05, "strain energy of the fixed cell, eV": 0.01, "atoms around the guest (x y z from it, Å)": "Al 1.95 -1.95 0.00; Al -1.95 -1.95 0.00; Al 1.95 1.95 0.00; Al -1.95 1.95 0.00; Al 0.00 -1.94 2.16; Al 1.94 0.00 2.16; Al 0.00 -1.94 -2.16; Al -1.94 0.00 -2.16; Al 0.00 1.94 2.16; Al 1.94 0.00 -2.16; Al 0.00 1.94 -2.16; Al -1.94 0.00 2.16"}}, "on the Al site": {"solution energy, eV": {"against pure Al": {"r²SCAN": 0.55, "PBEsol": 0.49, "RPBE": 0.52, "optB86b-vdW": 0.45}, "Ti-rich": {"r²SCAN": -0.03, "PBEsol": -0.05, "RPBE": 0.0, "optB86b-vdW": -0.09}, "Al-rich": {"r²SCAN": 0.55, "PBEsol": 0.49, "RPBE": 0.52, "optB86b-vdW": 0.45}}, "agreement": "r²SCAN, PBEsol, RPBE and optB86b-vdW put its value against pure Al from 0.45 to 0.55 eV, a spread of 18% of r²SCAN's value.", "in r²SCAN": {"guest's nearest atoms' distances, Å": {"Ti": [2.82, 2.82, 2.83, 2.83], "Al": [2.9, 2.9, 2.9, 2.9, 2.9, 2.9, 2.9, 2.9]}, "guest's Bader charge, e": 1.2, "guest's Bader volume, Å³": 11.7, "guest's moment, μB": 0.0, "relaxation volume, Å³": 8.3, "those distances in the perfect crystal, Å": {"Ti": [2.71, 2.71, 2.71, 2.71], "Al": [2.87, 2.87, 2.87, 2.87, 2.87, 2.87, 2.87, 2.87]}, "guest's distance from the site, Å": 0.0, "largest move of a host atom, Å": 0.12, "strain energy of the fixed cell, eV": 0.01, "atoms around the guest (x y z from it, Å)": "Ti -2.00 -2.00 0.00; Ti 2.00 2.00 0.00; Ti -2.00 2.00 0.00; Ti 2.00 -2.00 0.00; Al -1.95 0.00 -2.14; Al 0.00 -1.95 -2.15; Al 1.95 0.00 -2.15; Al 0.00 1.95 -2.15; Al 0.00 1.95 2.15; Al 1.95 0.00 2.15; Al 0.00 -1.95 2.15; Al -1.95 0.00 2.15", "each Wyckoff site's energy over the lowest, with the quicker settings, eV": [["2b", 0.0], ["4d", 0.65]]}}}, "compared": {"Ti-rich": {"lowest of these sites": {"r²SCAN": "Al site", "PBEsol": "Al site", "RPBE": "Al site", "optB86b-vdW": "Al site"}, "each route's highest saddle over the guest on its lowest site, eV": {"by Al vacancies": {"r²SCAN": 3.1, "PBEsol": 2.95, "RPBE": 2.72, "optB86b-vdW": 2.81}}}, "Al-rich": {"lowest of these sites": {"r²SCAN": "Ti site", "PBEsol": "Ti site", "RPBE": "Ti site", "optB86b-vdW": "Ti site"}, "each route's highest saddle over the guest on its lowest site, eV": {"by Al vacancies": {"r²SCAN": 5.6, "PBEsol": 5.33, "RPBE": 5.0, "optB86b-vdW": 5.17}}}}, "notes_on_the_results": {"doubts": ["The route by Al vacancies has doubts, which its own record lists."]}, "run_times": ["r²SCAN relaxation of the perfect supercell, in our DFT code (108 atoms): 36 s on 16 vCPUs (AMD EPYC).", "r²SCAN single points at the full cutoff, on the fine mesh with a search for lower electronic states, and on the coarse mesh, in our DFT code (108 atoms): 503 s on 16 vCPUs (AMD EPYC).", "single points in PBEsol, RPBE, optB86b-vdW, in our DFT code (108 atoms): 72 s on 8 vCPUs (AMD EPYC).", "relaxations of a reference crystal or molecule in each functional, in our DFT code, 8 runs (1 to 4 atoms): 5 to 43 s each on 8 vCPUs (AMD EPYC, Intel Xeon).", "a search for single sites' forms with the learned potential PET-MAD-S 1.6, which only proposes structures, 2 runs (108 atoms): 63 to 114 s each on 4 vCPUs (AMD EPYC).", "r²SCAN relaxations of one site, in our DFT code, 2 runs (108 atoms): 52 to 94 s each on 8 vCPUs (AMD EPYC).", "r²SCAN single points at the full cutoff, on the fine mesh with a search for lower electronic states, and on the coarse mesh, in our DFT code, 2 runs (108 atoms): 27 to 93 s each on one H100.", "single points in PBEsol, RPBE, optB86b-vdW, in our DFT code, 2 runs (108 atoms): 11 to 19 s each on one H100."]}